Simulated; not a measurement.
{"formula": "Ta2V3Si", "space_group": "P6_3/mmc", "property": "orbital make-up of the electronic states", "method": {"name": "r²SCAN, with Löwdin's projections of the states", "program": "our DFT code", "known_error": "In our tests on 61 crystals, our DFT code and VASP agreed within 0.05 eV on a centre and 1 point on a share nine times in ten, but another choice of orbitals often changes a share by 10 to 60% of itself, and typically moves a centre by 0.1 eV, or by 0.3 for an early metal's d and 0.7 for a metal's p."}, "notes": ["Our DFT code projects the states on free atoms' orbitals, made orthogonal by Löwdin's method, and our own script averages over energy, so counts and shares are approximate.", "A shell's centre is the mean energy of the middle 80% of its filled states, over all its element's atoms, and its marks are the means around their 10% and 90% points. Its count includes its share of the bonds, so a formally empty shell has one too.", "Energies are from the Fermi level, and states are counted down to −17 eV. A shell may have gaps between its marks, so its centre is a mean and needn't be a level. Weight in a distant band can pull a mark far out, and the centre too.", "Densities of states are of both spins, and are converged to about 5%, except beside narrow peaks and in dips. Those at the Fermi level are averaged over about 0.1 eV, so beside a steep edge they take in its tail.", "The rest of the states lies in shells that aren't named, such as most elements' outer s, or in no orbital, as between the atoms. Most metals' empty p shells aren't projected on, so their neighbours' counts and shares take in part of that weight.", "These states are calculated without spin–orbit coupling, which would split Ta 5d."], "structure": {"cell": {"a": 4.915, "c": 8.349}, "sites": [["Ta", "4f", "1/3", "2/3", 0.0616], ["V", "6h", 0.8292, 0.6584, 0.25], ["Si", "2a", 0, 0, 0]], "relaxed_in": "r²SCAN", "starting_structure": "a calculated one from the Materials Project"}, "values": {"filled_shells": {"Ta 5d": {"electrons_per_atom": 4.1, "centre_eV": -1.83, "lower_mark_eV": -4.3, "upper_mark_eV": -0.4}, "V 3d": {"electrons_per_atom": 4.0, "centre_eV": -1.48, "lower_mark_eV": -3.6, "upper_mark_eV": -0.3}, "Si 3p": {"electrons_per_atom": 3.1, "centre_eV": -3.67, "lower_mark_eV": -5.5, "upper_mark_eV": -1.2}}, "states_at_the_fermi_level_per_eV_per_atom": 0.9, "mean_states_per_eV_per_atom_in_ranges_from_the_fermi_level": {"−1.5 to 0 eV": 1.34, "−0.3 to 0 eV": 1.16, "0 to 0.3 eV": 0.86, "0 to 1.5 eV": 0.54}, "shares_at_the_fermi_level_percent": {"V 3d": 56, "Ta 5d": 25, "Si 3p": 5, "the rest": 14}, "states_at_the_fermi_level_per_eV_per_atom_of_its_element": {"Ta 5d": 0.67, "V 3d": 1.02, "Si 3p": 0.24}}, "ground_state": {"method": "r²SCAN", "program": "our DFT code", "energy_above_hull_meV_per_atom": 36, "magnetic_order": "none"}, "notes_on_the_results": {"notes": ["Within 1.5 eV of the Fermi level the density of states, per eV and atom and averaged over about 0.1 eV, is highest (1.73) at −1.45 eV. It stays above half of that from −2.03 to +0.13 eV. Within 1.5 eV of the Fermi level it is lowest (0.17) at +0.80 eV."]}, "run_times": {"this_property": ["Our DFT code, r²SCAN single point with density of states (12 atoms, 320 k-points, 2,048-point k-mesh for the density of states): 11 s on 16 vCPUs (AMD EPYC)."]}}